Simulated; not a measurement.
{"material": "Tl(0001) on Li-ended LiAlO₂(101) (γ-LiAlO₂ structure)", "family": "metal films on oxides and halides", "design": {"metal": "Tl(0001)", "substrate": "LiAlO2(101):Li"}, "interface": "Tl(0001) on Li-ended LiAlO₂(101) (γ-LiAlO₂ structure)", "metal_structure": "hcp", "model": "A clean film on a clean face, at 0 K. It is strained to a common cell with at least six of its atoms to a layer, and never to a smaller one or a multiple of that, even where the two lattices match, so it usually meets the face at many different sites. The work of adhesion is the work to part them, or twice the metal's surface energy if that is less. The contact angle follows from it by the Young–Dupré equation.", "method": "r²SCAN+rVV10 with PAW at 450 eV, in the DFT code. The learned potential PET-MAD searched for the face's reconstruction and the film's placing, and DFT relaxed the lowest that it found, with the ceramic's lower half held and the film's outer layers rigid. There is no dipole correction. Each material's crystal and surface energy, and an insulator's band edges, were calculated once beforehand, and aren't among this design's timed runs.", "check_against_measurements": {"summary": "The work of adhesion was compared with published wetting, mostly read at second hand (Harding 1970, Ogino 1973, Li 1992, Gladkikh 2015, and others). Nearly all is of liquid drops, whose works were divided by 0.78, the median ratio of the liquids' measured tensions to the calculated surface energies. On 46 pairs, changes were 0.73 J/m² off, against 0.84 for predicting none, but changes of substrate alone were no better than predicting none, and Fe, Co and Ni on silica came out about 1 J/m² too low. So the least change is supported only for a change of metal. A single contact angle, fitted to all pairs, does better, at 0.60. Pairs that reacted in the laboratory were left out, though some are allowed here, such as Ti on MgO. The angle was not scored, and the height and the barrier are unchecked. Three pairs that were found later, on Y₂O₃ and BaTiO₃, were missed by 0.4 to 0.6 J/m², and leave those figures nearly as they are. Only 16 of the listed crystals were compared, so the rest are unchecked, as are films of Sb, Bi and compounds.", "properties": {"work of adhesion": {"bar": "missed, with an error in a change of 0.73 J/m² where at most 0.45 was allowed, and 73% of signs right where 80% were needed", "least_change_taken_as_resolved": "0.8 J/m²"}}, "failed": {"a work of adhesion's change between two substrates": "an error in a change of 0.68 J/m², against a bar of 0.45 and 0.60 for predicting no change"}}, "known_limit": "The work to part is the strained film's, while the metal's surface energy is the unstrained one. The contact angle, the cap on the work of adhesion and any interface energy therefore mix the two, and may be biased where the strain changes the film's area by over 5%, as it does in this cell. The size of that bias wasn't calculated.", "warnings": ["This face's ending names its highest atoms, or an ionic crystal's highest cation, which needn't make up its whole outer plane."], "work_of_adhesion_J_per_m2": 0.38, "work_to_part_J_per_m2": 0.38, "work_to_part_before_sides_relax_J_per_m2": 0.45, "work_to_part_by_PET_MAD_J_per_m2": 0.24, "given_back_as_sides_relax_J_per_m2": {"film": 0.05, "ceramic": 0.02}, "contact_angle_degrees": 101, "metal_surface_energy_J_per_m2": 0.47, "ceramic_surface_energy_mean_of_both_faces_J_per_m2": 1.73, "first_layer_above_highest_ceramic_atom_angstrom": 1.98, "first_layer_to_nearest_ceramic_atom": {"Tl–O": {"least_angstrom": 2.66, "mean_angstrom": 3.48, "film_atoms": 11, "film_atoms_near_the_least": 2, "near_means_within_angstrom": 0.35}, "Tl–Al": {"least_angstrom": 3.56, "mean_angstrom": 4.59, "film_atoms": 11, "film_atoms_near_the_least": 2, "near_means_within_angstrom": 0.35}, "Tl–Li": {"least_angstrom": 2.88, "mean_angstrom": 3.19, "film_atoms": 11, "film_atoms_near_the_least": 7, "near_means_within_angstrom": 0.35}}, "in_the_top_angstrom_of_a_cell_of_the_bare_face": "2 Li and 2 O", "area_angstrom2": 124.7, "film_principal_strains": [0.0615, 0.0128], "angle_as_laid_between_film_shortest_in_plane_bond_and_face_shortest_repeat_degrees": 24.2, "k_mesh": [3, 2, 1], "electron_barrier_with_HSE06_edges_eV": 2.86, "ceramic_HSE06_gap_on_its_mesh_eV": 6.59, "barrier_range_over_the_middle_atoms_eV": 0.37, "barrier_definition": "The bulk's HSE06 conduction edge, lined up on the electrostatic potential at the slab's middle atoms, less the slab's r²SCAN+rVV10 Fermi level. The range is the span of those atoms' line-ups. That span is between single sites of a thin, relaxed slab, and isn't the mean's error. In 173 test designs the innermost atoms alone moved the mean by at most about 0.25 eV.", "bulk_HSE06_and_r2SCAN_edges_seconds_on_16_CPUs": 29, "crystals": ["LiAlO₂ is indexed in P41212, with a = 5.143 Å, c = 6.233 Å, as DFT relaxed it. It started from the Crystallography Open Database's entry 4002659, which PET-MAD relaxed first."], "structure_relaxed_by_PET_MAD": {"cell_angstrom": [[-8.081, 5.143, 0.0], [-8.081, -10.285, 0.0], [0.0, 0.0, 32.958]], "elements": ["O", "O", "O", "Al", "Al", "Al", "O", "O", "O", "O", "O", "O", "Al", "Al", "Al", "Al", "Al", "Al", "O", "O", "O", "O", "O", "O", "Al", "Al", "Al", "O", "O", "O", "Li", "Li", "Li", "O", "O", "O", "Li", "Li", "Li", "Li", "Li", "Li", "O", "O", "O", "Li", "Li", "Li", "O", "O", "O", "Al", "Al", "Al", "O", "O", "O", "O", "O", "O", "Al", "Al", "Al", "Al", "Al", "Al", "O", "O", "O", "O", "O", "O", "Al", "Al", "Al", "O", "O", "O", "Li", "Li", "Li", "O", "O", "O", "Li", "Li", "Li", "Li", "Li", "Li", "O", "O", "O", "Li", "Li", "Li", "O", "O", "O", "Al", "Al", "Al", "O", "O", "O", "O", "O", "O", "Al", "Al", "Al", "Al", "Al", "Al", "O", "O", "O", "O", "O", "O", "Al", "Al", "Al", "O", "O", "O", "Li", "Li", "Li", "O", "O", "O", "Li", "Li", "Li", "Li", "Li", "Li", "O", "O", "O", "Li", "Li", "Li", "Tl", "Tl", "Tl", "Tl", "Tl", "Tl", "Tl", "Tl", "Tl", "Tl", "Tl", "Tl", "Tl", "Tl", "Tl", "Tl", "Tl", "Tl", "Tl", "Tl", "Tl", "Tl", "Tl", "Tl", "Tl", "Tl", "Tl", "Tl", "Tl", "Tl", "Tl", "Tl", "Tl", "Tl", "Tl", "Tl", "Tl", "Tl", "Tl", "Tl", "Tl", "Tl", "Tl", "Tl"], "positions_angstrom": [[-13.043, -3.844, 5.5], [-4.962, 1.299, 5.5], [-4.962, -3.844, 5.5], [-14.522, -4.403, 6.029], [-6.441, 0.74, 6.029], [-6.441, -4.403, 6.029], [-7.016, -5.974, 5.919], [-7.016, 4.312, 5.919], [-7.016, -0.831, 5.919], [-10.341, -4.246, 6.5], [-2.26, 0.896, 6.5], [-10.341, 0.896, 6.5], [-10.308, -0.763, 6.811], [-10.308, -5.906, 6.811], [-2.227, -0.763, 6.811], [-11.905, -3.437, 6.714], [-3.824, 1.706, 6.714], [-3.824, -3.437, 6.714], [-11.701, -1.706, 6.876], [-11.701, -6.849, 6.876], [-3.62, -1.706, 6.876], [-7.287, -8.594, 7.191], [-7.287, 1.692, 7.191], [-7.287, -3.451, 7.191], [-7.358, -6.844, 7.348], [-7.358, 3.442, 7.348], [-7.358, -1.701, 7.348], [-9.054, -1.447, 7.739], [-9.054, -6.59, 7.739], [-9.054, 3.696, 7.739], [-9.127, -3.544, 7.747], [-9.127, -8.687, 7.747], [-9.127, 1.598, 7.747], [-12.467, -4.056, 8.312], [-4.386, 1.087, 8.312], [-4.386, -4.056, 8.312], [-12.678, -0.965, 8.351], [-12.678, -6.108, 8.351], [-4.598, -0.965, 8.351], [-14.236, -3.502, 8.861], [-6.155, 1.641, 8.861], [-6.155, -3.502, 8.861], [-6.369, -6.605, 8.8], [-6.369, 3.68, 8.8], [-6.369, -1.463, 8.8], [-9.802, -1.612, 9.482], [-9.802, -6.755, 9.482], [-1.721, -1.612, 9.482], [-9.837, -3.651, 9.534], [-9.837, -8.794, 9.534], [-9.837, 1.491, 9.534], [-11.473, -4.231, 9.764], [-3.392, 0.911, 9.764], [-3.392, -4.231, 9.764], [-11.474, -0.849, 9.971], [-11.474, -5.992, 9.971], [-3.394, -0.849, 9.971], [-15.194, -4.277, 10.343], [-7.113, 0.866, 10.343], [-7.113, -4.277, 10.343], [-6.919, -6.032, 10.374], [-6.919, 4.253, 10.374], [-6.919, -0.89, 10.374], [-8.608, -3.472, 10.778], [-8.608, -8.615, 10.778], [-8.608, 1.671, 10.778], [-8.402, -1.718, 10.824], [-8.402, -6.861, 10.824], [-8.402, 3.424, 10.824], [-12.164, -3.424, 11.161], [-4.084, 1.718, 11.161], [-4.084, -3.424, 11.161], [-12.158, -1.671, 11.372], [-12.158, -6.813, 11.372], [-4.077, -1.671, 11.372], [-5.702, -6.216, 11.641], [-13.783, -6.217, 11.638], [-5.702, -1.073, 11.641], [-13.812, -4.18, 11.818], [-5.731, 0.962, 11.819], [-5.732, -4.182, 11.812], [-9.171, -4.064, 12.34], [-9.174, -9.201, 12.342], [-9.167, 1.084, 12.345], [-9.326, -0.978, 12.356], [-9.329, -6.125, 12.361], [-1.25, -0.97, 12.349], [-10.984, -3.55, 12.805], [-2.908, 1.6, 12.811], [-2.902, -3.549, 12.799], [-11.134, -1.489, 12.798], [-11.143, -6.632, 12.805], [-3.063, -1.484, 12.807], [-6.487, -6.771, 13.302], [-6.484, 3.511, 13.289], [-6.488, -1.63, 13.298], [-14.598, -3.624, 13.483], [-6.516, 1.518, 13.487], [-6.516, -3.624, 13.472], [-8.13, -4.259, 13.748], [-8.134, -9.387, 13.753], [-8.129, 0.887, 13.756], [-8.11, -0.87, 13.967], [-8.117, -6.015, 13.972], [-8.113, 4.278, 13.96], [-11.923, -4.289, 14.38], [-3.852, 0.854, 14.392], [-3.835, -4.291, 14.364], [-11.654, -0.916, 14.376], [-11.658, -6.054, 14.386], [-3.589, -0.91, 14.384], [-13.426, -3.454, 14.814], [-5.353, 1.697, 14.825], [-5.339, -3.459, 14.798], [-13.153, -1.708, 14.812], [-13.166, -6.841, 14.813], [-5.085, -1.706, 14.827], [-8.842, -3.477, 15.181], [-8.85, -8.612, 15.186], [-8.841, 1.67, 15.188], [-8.772, -1.705, 15.398], [-8.771, -6.836, 15.424], [-8.784, 3.443, 15.379], [-10.391, -1.048, 15.588], [-10.397, -6.185, 15.6], [-2.323, -1.05, 15.597], [-10.498, -4.219, 15.671], [-2.419, 0.928, 15.671], [-10.493, 0.907, 15.653], [-14.124, -4.012, 16.305], [-6.054, 1.162, 16.321], [-6.024, -4.024, 16.285], [-6.005, -5.832, 16.049], [-14.139, -5.822, 16.013], [-6.01, -0.659, 16.072], [-6.564, -7.751, 17.364], [-6.628, 2.546, 17.378], [-6.504, -2.637, 17.323], [-7.672, -6.424, 16.723], [-7.75, 3.886, 16.731], [-7.694, -1.306, 16.729], [-7.822, -4.529, 16.511], [-7.833, -9.63, 16.533], [-7.84, 0.607, 16.581], [-14.074, -5.323, 19.331], [-17.677, -6.308, 18.669], [-19.557, -9.344, 19.205], [-12.424, -2.307, 19.387], [-20.28, -3.189, 19.19], [-21.42, -6.399, 19.606], [-23.095, -10.116, 19.402], [-16.808, -3.021, 19.393], [-15.884, -9.038, 19.752], [-25.106, -6.974, 19.027], [-18.516, -0.064, 19.16], [-12.416, -4.516, 22.067], [-16.167, -5.151, 21.995], [-17.849, -8.211, 22.069], [-19.032, -11.489, 22.046], [-18.403, -2.131, 22.055], [-19.669, -5.307, 21.996], [-21.349, -8.788, 22.05], [-14.728, -1.906, 21.977], [-22.034, -2.666, 22.058], [-23.532, -6.05, 22.116], [-25.012, -9.212, 22.038], [-14.235, -5.623, 24.7], [-17.908, -6.09, 24.7], [-19.377, -9.363, 24.7], [-12.766, -2.35, 24.7], [-20.112, -3.285, 24.7], [-21.581, -6.558, 24.7], [-23.05, -9.83, 24.7], [-16.439, -2.818, 24.7], [-15.704, -8.895, 24.7], [-25.254, -7.025, 24.7], [-18.643, -0.012, 24.7], [-12.521, -4.376, 27.458], [-16.194, -4.843, 27.458], [-17.663, -8.116, 27.458], [-19.132, -11.389, 27.458], [-18.398, -2.038, 27.458], [-19.867, -5.311, 27.458], [-21.336, -8.584, 27.458], [-14.725, -1.571, 27.458], [-22.071, -2.506, 27.458], [-23.54, -5.778, 27.458], [-25.009, -9.051, 27.458]]}, "structure_relaxed_by_DFT": {"cell_angstrom": [[-8.081, 5.143, 0.0], [-8.081, -10.285, 0.0], [0.0, 0.0, 32.958]], "elements": ["O", "O", "O", "Al", "Al", "Al", "O", "O", "O", "O", "O", "O", "Al", "Al", "Al", "Al", "Al", "Al", "O", "O", "O", "O", "O", "O", "Al", "Al", "Al", "O", "O", "O", "Li", "Li", "Li", "O", "O", "O", "Li", "Li", "Li", "Li", "Li", "Li", "O", "O", "O", "Li", "Li", "Li", "O", "O", "O", "Al", "Al", "Al", "O", "O", "O", "O", "O", "O", "Al", "Al", "Al", "Al", "Al", "Al", "O", "O", "O", "O", "O", "O", "Al", "Al", "Al", "O", "O", "O", "Li", "Li", "Li", "O", "O", "O", "Li", "Li", "Li", "Li", "Li", "Li", "O", "O", "O", "Li", "Li", "Li", "O", "O", "O", "Al", "Al", "Al", "O", "O", "O", "O", "O", "O", "Al", "Al", "Al", "Al", "Al", "Al", "O", "O", "O", "O", "O", "O", "Al", "Al", "Al", "O", "O", "O", "Li", "Li", "Li", "O", "O", "O", "Li", "Li", "Li", "Li", "Li", "Li", "O", "O", "O", "Li", "Li", "Li", "Tl", "Tl", "Tl", "Tl", "Tl", "Tl", "Tl", "Tl", "Tl", "Tl", "Tl", "Tl", "Tl", "Tl", "Tl", "Tl", "Tl", "Tl", "Tl", "Tl", "Tl", "Tl", "Tl", "Tl", "Tl", "Tl", "Tl", "Tl", "Tl", "Tl", "Tl", "Tl", "Tl", "Tl", "Tl", "Tl", "Tl", "Tl", "Tl", "Tl", "Tl", "Tl", "Tl", "Tl"], "positions_angstrom": [[-13.043, -3.844, 5.5], [-4.962, 1.299, 5.5], [-4.962, -3.844, 5.5], [-14.522, -4.403, 6.029], [-6.441, 0.74, 6.029], [-6.441, -4.403, 6.029], [-7.016, -5.974, 5.919], [-7.016, 4.312, 5.919], [-7.016, -0.831, 5.919], [-10.341, -4.246, 6.5], [-2.26, 0.896, 6.5], [-10.341, 0.896, 6.5], [-10.308, -0.763, 6.811], [-10.308, -5.906, 6.811], [-2.227, -0.763, 6.811], [-11.905, -3.437, 6.714], [-3.824, 1.706, 6.714], [-3.824, -3.437, 6.714], [-11.701, -1.706, 6.876], [-11.701, -6.849, 6.876], [-3.62, -1.706, 6.876], [-7.287, -8.594, 7.191], [-7.287, 1.692, 7.191], [-7.287, -3.451, 7.191], [-7.358, -6.844, 7.348], [-7.358, 3.442, 7.348], [-7.358, -1.701, 7.348], [-9.054, -1.447, 7.739], [-9.054, -6.59, 7.739], [-9.054, 3.696, 7.739], [-9.127, -3.544, 7.747], [-9.127, -8.687, 7.747], [-9.127, 1.598, 7.747], [-12.467, -4.056, 8.312], [-4.386, 1.087, 8.312], [-4.386, -4.056, 8.312], [-12.678, -0.965, 8.351], [-12.678, -6.108, 8.351], [-4.598, -0.965, 8.351], [-14.236, -3.502, 8.861], [-6.155, 1.641, 8.861], [-6.155, -3.502, 8.861], [-6.369, -6.605, 8.8], [-6.369, 3.68, 8.8], [-6.369, -1.463, 8.8], [-9.802, -1.612, 9.482], [-9.802, -6.755, 9.482], [-1.721, -1.612, 9.482], [-9.837, -3.651, 9.534], [-9.837, -8.794, 9.534], [-9.837, 1.491, 9.534], [-11.473, -4.231, 9.764], [-3.392, 0.911, 9.764], [-3.392, -4.231, 9.764], [-11.474, -0.849, 9.971], [-11.474, -5.992, 9.971], [-3.394, -0.849, 9.971], [-15.194, -4.277, 10.343], [-7.113, 0.866, 10.343], [-7.113, -4.277, 10.343], [-6.919, -6.032, 10.374], [-6.919, 4.253, 10.374], [-6.919, -0.89, 10.374], [-8.608, -3.472, 10.778], [-8.608, -8.615, 10.778], [-8.608, 1.671, 10.778], [-8.402, -1.718, 10.824], [-8.402, -6.861, 10.824], [-8.402, 3.424, 10.824], [-12.164, -3.424, 11.161], [-4.084, 1.718, 11.161], [-4.084, -3.424, 11.161], [-12.158, -1.671, 11.372], [-12.158, -6.813, 11.372], [-4.077, -1.671, 11.372], [-5.7, -6.213, 11.632], [-13.781, -6.213, 11.632], [-5.7, -1.07, 11.633], [-13.808, -4.183, 11.824], [-5.729, 0.962, 11.824], [-5.728, -4.184, 11.821], [-9.175, -4.068, 12.335], [-9.176, -9.209, 12.336], [-9.174, 1.08, 12.339], [-9.325, -0.978, 12.365], [-9.328, -6.129, 12.372], [-1.25, -0.978, 12.365], [-10.982, -3.544, 12.813], [-2.905, 1.602, 12.816], [-2.902, -3.543, 12.813], [-11.133, -1.49, 12.794], [-11.142, -6.636, 12.802], [-3.063, -1.488, 12.804], [-6.487, -6.774, 13.297], [-6.487, 3.518, 13.293], [-6.486, -1.627, 13.298], [-14.604, -3.624, 13.467], [-6.526, 1.528, 13.467], [-6.522, -3.619, 13.462], [-8.133, -4.257, 13.748], [-8.138, -9.39, 13.753], [-8.137, 0.895, 13.757], [-8.112, -0.865, 13.967], [-8.118, -6.016, 13.964], [-8.118, 4.275, 13.966], [-11.925, -4.291, 14.364], [-3.855, 0.856, 14.371], [-3.842, -4.29, 14.361], [-11.661, -0.915, 14.373], [-11.664, -6.057, 14.383], [-3.594, -0.91, 14.382], [-13.428, -3.458, 14.801], [-5.356, 1.693, 14.805], [-5.346, -3.458, 14.795], [-13.162, -1.709, 14.792], [-13.173, -6.842, 14.807], [-5.094, -1.704, 14.813], [-8.848, -3.48, 15.179], [-8.853, -8.616, 15.184], [-8.853, 1.671, 15.189], [-8.783, -1.707, 15.393], [-8.775, -6.84, 15.418], [-8.795, 3.447, 15.396], [-10.398, -1.05, 15.58], [-10.399, -6.188, 15.588], [-2.331, -1.042, 15.592], [-10.505, -4.234, 15.668], [-2.431, 0.924, 15.669], [-10.507, 0.903, 15.674], [-14.128, -4.012, 16.286], [-6.063, 1.148, 16.29], [-6.042, -4.023, 16.275], [-6.021, -5.83, 16.028], [-14.135, -5.82, 16.028], [-6.02, -0.67, 16.072], [-6.545, -7.749, 17.332], [-6.599, 2.541, 17.34], [-6.536, -2.637, 17.316], [-7.68, -6.428, 16.718], [-7.753, 3.882, 16.741], [-7.716, -1.305, 16.731], [-7.837, -4.54, 16.528], [-7.839, -9.63, 16.546], [-7.845, 0.61, 16.566], [-14.091, -5.438, 19.466], [-17.594, -6.223, 18.825], [-19.435, -9.299, 19.278], [-12.478, -2.288, 19.427], [-20.17, -3.254, 19.254], [-21.371, -6.392, 19.54], [-23.026, -10.012, 19.454], [-16.674, -2.865, 19.426], [-15.729, -9.02, 19.7], [-25.148, -6.904, 19.02], [-18.579, -0.043, 19.155], [-12.384, -4.468, 22.004], [-16.164, -5.029, 21.953], [-17.691, -8.22, 21.992], [-19.027, -11.456, 21.976], [-18.402, -2.127, 21.979], [-19.674, -5.38, 21.96], [-21.279, -8.721, 21.996], [-14.692, -1.805, 21.963], [-21.992, -2.613, 22.0], [-23.486, -6.036, 22.01], [-25.009, -9.144, 21.912], [-14.253, -5.65, 24.479], [-17.926, -6.117, 24.479], [-19.395, -9.39, 24.479], [-12.784, -2.377, 24.479], [-20.13, -3.312, 24.479], [-21.599, -6.585, 24.479], [-23.068, -9.857, 24.479], [-16.457, -2.845, 24.479], [-15.722, -8.922, 24.479], [-25.272, -7.052, 24.479], [-18.661, -0.04, 24.479], [-12.539, -4.403, 27.237], [-16.212, -4.87, 27.237], [-17.681, -8.143, 27.237], [-19.15, -11.416, 27.237], [-18.416, -2.065, 27.237], [-19.885, -5.338, 27.237], [-21.354, -8.611, 27.237], [-14.743, -1.598, 27.237], [-22.089, -2.533, 27.237], [-23.558, -5.806, 27.237], [-25.027, -9.078, 27.237]]}, "run_times": ["search of a film's placings with PET-MAD (188 atoms): 106 s on 16 vCPUs (AMD EPYC).", "r²SCAN+rVV10 relaxation of a slab, 5 runs (44 to 188 atoms): 78 to 505 s each on 16 vCPUs (AMD EPYC, Intel Xeon).", "r²SCAN+rVV10 levels of a slab (188 atoms): 101 s on 16 vCPUs (AMD EPYC)."]}